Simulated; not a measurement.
{"formula": "RhZn3", "space_group": "Pmmn", "property": "Bader charges", "method": {"name": "r²SCAN, with Bader's analysis of the density", "program": "our DFT code", "known_error": "In our tests on over 100 crystals, our DFT code's and VASP's mean charges of an element differed by 0.01 e in the median, and by about 0.3 e at most, in perchlorates, where our DFT code's match a calculation with all the electrons."}, "notes": ["Sites are numbered by element in the order of the structure's list, and are given only where an element's atoms differ by 0.05 e or more.", "A Bader charge is not an oxidation state: in a salt it's usually smaller, and in an alloy it also counts how the atoms share the space.", "Our own script averages the atoms' charges, and gives any maximum of the density on a bond between two like atoms of a non-metal or metalloid to those atoms.", "Electrons between the atoms, as in an electride, count as an atom's unless the density has a maximum there."], "caution": "The crystal's structure or ground state is in some doubt; see the notes after the results.", "structure": {"origin_choice": 2, "cell": {"a": 4.258, "b": 5.264, "c": 4.811}, "sites": [["Rh", "2a", 0.25, 0.25, 0.1625], ["Zn", "2b", 0.25, 0.75, 0.1468], ["Zn", "4e", 0.25, 0.0037, 0.6591]], "relaxed_in": "r²SCAN", "starting_structure": "a calculated one from the Open Quantum Materials Database"}, "values": {"mean_charges_e": {"Rh": -0.76, "Zn": 0.25}, "charges_of_unlike_sites_e": {"Zn1": 0.29, "Zn2": 0.24}, "mean_basin_volumes_Å3": {"Rh": 17.6, "Zn": 12.1}}, "ground_state": {"method": "r²SCAN", "program": "our DFT code", "energy_above_hull_meV_per_atom": 26, "magnetic_order": "none"}, "notes_on_the_results": {"notes": ["The remaining notes are on the crystal's structure and ground state.", "The crystal lies 26 meV per atom above another structure of this formula, one from Alexandria in space group I4/mmm."]}, "run_times": {"this_property": ["Our DFT code, r²SCAN single point with Bader charges (8 atoms, 800 k-points): 29 s on 4 vCPUs (Intel Xeon)."]}}